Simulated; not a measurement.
{"molecule": "MoO2(OEt)", "what": "The cross section and rate for the ionisation of ethoxodioxomolybdenum by electrons, with its polarisability, in the gas", "formula": "C2H5MoO3", "ligands": {"OEt": "ethoxo"}, "about": "Each species is calculated as one molecule in vacuum, in its lowest form found. Molecules are chosen to fill series, and some have never been made.", "series": ["The ions of MoO2X, in the gas", "The ions of MoOₙ(OEt), in the gas"], "method": {"structure": "The lowest form found of the neutral, a doublet, from starts that the learned potential OrbMol-v2 proposed. It was relaxed in ωB97X-D3(BJ), in PySCF.", "cross_section": "The binary-encounter-Bethe (BEB) model of Kim and Rudd (Phys. Rev. A 50, 3954), a formula with no fitted constant, on the binding and kinetic energies of Hartree–Fock orbitals from PySCF 2.15.1. Those are in def2-TZVP. The level with the largest share (77%) of the orbital that ωB97X-D3(BJ)'s ion lacks is moved to ωB97M-V's vertical ionisation energy, as is any that lies above that, and the others keep Hartree–Fock's energies, which are often too deep. The rates depend strongly on those levels, so they're rougher than the peak. It's the total over all the ions that a collision gives, but leaves out excitation followed by autoionisation. Orbitals of like energies are listed together. Atoms beyond Ne have that basis uncontracted, and SBKJC core potentials, after Huo and Kim (Chem. Phys. Lett. 319, 576). Ionisation from those cores is left out.", "on_G₀W₀'s_levels": "The same sum, on ωB97X-D3(BJ)'s orbitals in that basis, with their binding energies from PySCF's G₀W₀ (density-fitted, by analytic continuation), and with no level moved. Each estimates a band of the photoelectron spectrum, without spin–orbit coupling, though beyond about 20 eV a real band often breaks up into satellites. Levels that DFT puts deeper than 40 eV only keep DFT's energies, and are marked so. A level's make-up is Löwdin's, in the free atoms' orbitals. Each spin has levels of its own, which only roughly stand for the ion's multiplets.", "dipole_and_polarisability": "ωB97M-V without its VV10 term, in PySCF, with all electrons in x2c-TZVPPall and diffuse functions. The polarisability is the electronic part alone, from the dipole in small static fields."}, "checks_against_measurements": ["On 1 measured peak cross section of a transition metal's compound, BEB on Hartree–Fock's levels is off by 0.30 Å² (2.0%), but that is too few to judge. BEB on G₀W₀'s levels is off by 9.7%.", "The rates, and the cross sections away from the peak, aren't checked.", "On 23 measured first photoelectron bands of transition metals' compounds (mostly closed shells), G₀W₀ is off by a mean of 0.25 eV (2.6%) and at most 0.7 eV, which passes the limit of 5% that was set beforehand. Their deeper levels aren't checked.", "On 16 measured polarisabilities (of hydrides, halides, three metallocenes and OsO4), ωB97M-V is off by a mean of 0.31 Å³ (3.6%), which passes the limit of 6% that was set beforehand, as do its trends. It had no case like this one, so this counts as unchecked."], "vertical_ionisation_energy_eV": {"ωB97M-V": 8.93, "PBE0-D3(BJ)": 8.85, "r²SCAN-D4": 8.66, "B2GP-PLYP-D3(BJ)": 8.45, "CCSD(T)": 8.7}, "Hartree–Fock_orbitals_[binding_eV,kinetic_eV,electrons]": [[10.6, 47.5, 1, "moved to the ionisation energy"], [11.7, 50.9, 1], [12.6, 57.8, 2], [13.0, 50.7, 2], [13.4, 44.0, 1], [13.7, 65.2, 1], [14.2, 51.4, 2], [14.4, 62.7, 1], [14.9, 44.9, 1], [15.0, 32.5, 2], [15.3, 39.4, 1], [15.5, 51.7, 1], [15.9, 55.1, 2], [16.4, 59.2, 3], [17.5, 49.1, 2], [18.3, 31.4, 1], [18.3, 35.7, 1], [18.4, 39.7, 1], [18.4, 43.8, 1], [23.5, 40.7, 2], [28.1, 40.5, 2], [32.8, 81.1, 2], [34.5, 84.3, 2], [36.8, 71.4, 2], [51.4, 51.8, 1], [53.6, 49.6, 2], [55.5, 49.8, 3], [84.3, 33.1, 1], [86.4, 32.9, 1], [306.7, 435.9, 4], [560.2, 794.5, 6]], "BEB_cross_section_Å²": {"10 eV": 0.0716, "12 eV": 0.22, "15 eV": 0.856, "20 eV": 3.24, "30 eV": 7.31, "50 eV": 11.2, "70 eV": 12.4, "100 eV": 12.7, "200 eV": 10.8, "500 eV": 6.65, "1000 eV": 4.12}, "its_peak": {"eV": 90, "Å²": 12.7}, "BEB_rate_coefficient_for_Maxwellian_electrons_m³_per_s": {"kT = 2 eV": {"value": 1.7e-16, "with_the_methods'_highest_and_lowest_ionisation_energies": [1.7e-16, 2e-16]}, "kT = 3 eV": {"value": 1.5e-15, "with_the_methods'_highest_and_lowest_ionisation_energies": [1.5e-15, 1.7e-15]}, "kT = 5 eV": {"value": 1.2e-14, "with_the_methods'_highest_and_lowest_ionisation_energies": [1.2e-14, 1.2e-14]}, "kT = 10 eV": {"value": 7.1e-14, "with_the_methods'_highest_and_lowest_ionisation_energies": [7.1e-14, 7.3e-14]}}, "on_G₀W₀'s_levels": {"G₀W₀_levels_[binding_eV,kinetic_eV,electrons,make-up]": [[9.0, 45.6, 1, "50% Mo 4d, 26% O 2p"], [11.2, 62.8, 4, "87% O 2p"], [11.5, 56.7, 2, "74% O 2p"], [12.2, 60.6, 1, "77% O 2p"], [12.5, 57.1, 1, "68% O 2p"], [12.8, 49.6, 2, "44% O 2p"], [13.4, 52.3, 2, "56% O 2p, 32% Mo 4d"], [14.1, 41.9, 2, "34% O 2p, 30% C 2p"], [14.1, 55.8, 4, "54% O 2p, 22% Mo 4d"], [14.2, 35.4, 2, "48% C 2p, 32% H 1s"], [15.7, 45.9, 2, "40% O 2p, 36% C 2p"], [16.9, 31.0, 2, "54% C 2p, 22% H 1s"], [16.9, 44.4, 2, "38% O 2p, 34% C 2p"], [21.2, 42.4, 2, "31% C 2s, 29% H 1s"], [24.7, 42.3, 2, "50% C 2s, 25% H 1s"], [27.9, 84.1, 4, "82% O 2s"], [31.3, 71.5, 2, "65% O 2s"], [47.5, 50.4, 2, "96% Mo 4p", "DFT's"], [48.3, 49.8, 4, "94% Mo 4p", "DFT's"], [75.0, 33.1, 2, "96% Mo 4s", "DFT's"], [280.7, 435.5, 4, "99% C 1s", "DFT's"], [523.6, 793.9, 6, "100% O 1s", "DFT's"]], "BEB_cross_section_Å²": {"10 eV": 0.0714, "12 eV": 0.337, "15 eV": 1.63, "20 eV": 4.75, "30 eV": 9.39, "50 eV": 13.6, "70 eV": 14.9, "100 eV": 14.9, "200 eV": 12.5, "500 eV": 7.62, "1000 eV": 4.7}, "its_peak": {"eV": 86, "Å²": 15.1}, "BEB_rate_coefficient_for_Maxwellian_electrons_m³_per_s": {"kT = 2 eV": 2.6e-16, "kT = 3 eV": 2.3e-15, "kT = 5 eV": 1.7e-14, "kT = 10 eV": 9.4e-14}, "agreement": "Its first level, at 8.95 eV, is within 1% of ωB97M-V's vertical ionisation energy. Its peak is 18% above that on Hartree–Fock's levels, and its rate at kT = 3 eV is 54% above theirs."}, "in_ωB97M-V": {"dipole_moment_D": 4.27, "mean_polarisability_Å³": 11.1}, "atoms_in_ωB97X-D3(BJ)_Å": "Mo 0.000 0.000 0.000; O 0.054 -1.555 0.635; O 0.980 0.197 -1.353; C -1.716 2.455 -1.762; C -2.452 1.781 -0.621; O -1.606 0.917 0.127; H -1.316 1.715 -2.459; H -2.395 3.114 -2.308; H -0.884 3.056 -1.385; H -3.290 1.182 -0.990; H -2.850 2.518 0.083", "run_times": ["ωB97X-D3(BJ) relaxations of a neutral species, with its vibrations, and its single points in four functionals and with spin–orbit coupling, and its ions at that structure, its Hartree–Fock orbitals and its dipole in small fields, in PySCF (11 atoms): 980 s on 8 vCPUs (Intel Xeon).", "ωB97X-D3(BJ) single points of a neutral and its cation, with the neutral's Hartree–Fock orbitals and G0W0 levels, in PySCF (11 atoms): 152 s on 4 vCPUs (Intel Xeon)."]}